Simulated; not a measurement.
{"formula": "C22H30N12O8Zn", "space_group": "P-1", "property": "spin–orbit splittings at the band edges", "method": {"name": "r²SCAN with spin–orbit coupling", "program": "dft", "known_error": "In our tests on 11 semiconductors with no atom heavier than tellurium, r²SCAN's split-off energies were typically 5% under the measured ones (in Carrier and Wei, arXiv:cond-mat/0403409), while its gaps are usually too narrow, and its spin splittings have had only one test against measurement (Sakano et al., arXiv:1205.3005)."}, "notes": ["The bands, and so the gap, were made self-consistent with spin–orbit coupling, with no atom moved.", "The crystal has an inversion, which with time reversal keeps every level twofold, so no band's spins are split.", "Coordinates of k are in the reciprocal axes of the conventional cell.", "The remaining notes are on the crystal's structure and ground state.", "In a crystal of molecules, the gap in r²SCAN+rVV10 was typically 35 to 45% narrower than by G₀W₀ in our tests."], "values": {"r²SCAN_gap_without_the_coupling_eV": 3.6, "r²SCAN_gap_with_the_coupling_eV": 3.6, "valence_top_at": "zone-boundary point k = (0, 0, 0.5)", "conduction_bottom_at": "Γ", "valence_spin_splitting_meV": 0, "valence_spin_splitting_coefficient_α_eV_Å": 0, "conduction_spin_splitting_meV": 0, "conduction_spin_splitting_coefficient_α_eV_Å": 0}, "structure": {"cell": {"a": 8.295, "b": 8.636, "c": 9.464, "alpha": 79.82, "beta": 83.15, "gamma": 75.68}, "sites": [["Zn", "1a", 0, 0, 0], ["C", "2i", 0.0864, 0.3515, 0.6298], ["C", "2i", 0.1247, 0.6551, 0.9484], ["C", "2i", 0.2011, 0.2056, 0.4246], ["C", "2i", 0.2137, 0.4955, 0.9642], ["C", "2i", 0.2551, 0.7093, 0.1294], ["C", "2i", 0.3131, 0.7384, 0.4992], ["C", "2i", 0.3266, 0.4424, 0.0691], ["C", "2i", 0.3529, 0.1377, 0.3475], ["C", "2i", 0.3824, 0.307, 0.564], ["C", "2i", 0.3473, 0.5509, 0.1539], ["C", "2i", 0.4947, 0.843, 0.6228], ["O", "2i", 0.0328, 1.0008, 0.7677], ["O", "2i", 0.0601, 0.1965, 0.403], ["O", "2i", 0.2126, 0.0956, -0.0049], ["O", "2i", 0.3892, 0.3809, 0.661], ["N", "2i", 0.1447, 0.7608, 0.029], ["N", "2i", 0.2279, 0.2872, 0.5321], ["N", "2i", 0.3753, 0.9183, 0.7112], ["N", "2i", 0.3825, 0.0491, 0.2384], ["N", "2i", 0.4555, 0.9825, 0.7946], ["N", "2i", 0.4776, 0.7585, 0.5192], ["H", "2i", 0.0174, 0.0613, 0.2844], ["H", "2i", 0.0243, 0.6719, 0.4045], ["H", "2i", 0.0738, 0.4806, 0.627], ["H", "2i", 0.0338, 0.7011, 0.8689], ["H", "2i", 0.1062, 0.289, 0.739], ["H", "2i", 0.1543, 0.968, 0.7404], ["H", "2i", 0.1966, 0.4148, 0.8951], ["H", "2i", 0.2342, 0.8533, 0.4541], ["H", "2i", 0.2634, 0.0729, 0.088], ["H", "2i", 0.3081, 0.0614, 0.9246], ["H", "2i", 0.2555, 0.6941, 0.6029], ["H", "2i", 0.2697, 0.7991, 0.1906], ["H", "2i", 0.3287, 0.6507, 0.4266], ["H", "2i", 0.4, 0.3189, 0.0819], ["H", "2i", 0.4379, 0.5174, 0.2338]], "relaxed_in": "r²SCAN+rVV10", "starting_structure": "a measured one from the Crystallography Open Database"}, "ground_state": {"method": "r²SCAN+rVV10", "program": "dft", "energy_above_hull_meV_per_atom": 187, "magnetic_order": "none"}, "notes_on_the_results": {"notes": ["Without the coupling, neither edge is a threefold level that lies clear of the other bands, so no split-off energy is given.", "The remaining notes are on the crystal's structure and ground state.", "Its volume ends 6% smaller than in the measured structure from which it began. The calculation leaves out thermal and zero-point expansion."]}, "run_times": {"this_property": ["r²SCAN single point, 2 runs (73 atoms): 10 s (18 k-points) and 56 s (64 k-points) on 16 vCPUs (Intel Xeon).", "r²SCAN single point with band energies, 2 runs (73 atoms, 18 k-points): 28 s (bands at 29 k-points) and 32 s (bands at 78 k-points) on 16 vCPUs (Intel Xeon).", "r²SCAN+SOC single point with band energies (73 atoms, 18 k-points, with a search for the band edges over many further k-points): 51 s on 16 vCPUs (Intel Xeon).", "Together these used 47 vCPU-minutes."]}}